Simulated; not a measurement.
{"formula": "La2Ag3AuZn4", "space_group": "P-4m2", "property": "electric field gradients and quadrupole couplings", "method": {"name": "r²SCAN", "program": "dft", "known_error": "These runs use's own PAW data, which differ from the ground state's."}, "notes": ["The gradients are for atoms at rest. Vzz is the tensor's principal value of largest size. A coupling is the size of eQVzz/h, for the isotope's tabulated quadrupole moment Q (Stone, IAEA, INDC(NDS)-0833, 2021). A site's number counts its element's sites in the structure's order.", "Spin–orbit coupling is left out, which can move the gradients at and beside Au. In our tests it moved some heavy elements' by next to nothing, and Bi's in Bi₂Se₃ by over half."], "caution": "Some of these results are doubtful; see the notes after them.", "structure": {"cell": {"a": 4.56, "c": 10.053}, "sites": [["La", "2g", 0, 0.5, 0.2483], ["Ag", "1a", 0, 0, 0], ["Ag", "2g", 0, 0.5, 0.6237], ["Au", "1b", 0.5, 0.5, 0], ["Zn", "1c", 0.5, 0.5, 0.5], ["Zn", "1d", 0, 0, 0.5], ["Zn", "2g", 0, 0.5, 0.875]], "relaxed_in": "r²SCAN", "starting_structure": "a calculated one from the Alexandria database"}, "values": {"sites": {"La": {"Vzz_1e21_V_per_m2": 1.86, "asymmetry": 0.9, "isotope": "139La", "quadrupole_coupling_size_MHz": 9.28, "highest_NQR_line_MHz": 1.82}, "Ag1": {"Vzz_1e21_V_per_m2": 4.62, "asymmetry": 0.0}, "Ag2": {"Vzz_1e21_V_per_m2": -0.35, "asymmetry": 0.95}, "Au": {"Vzz_1e21_V_per_m2": 8.65, "asymmetry": 0.0, "Vzz_axis": "along c", "isotope": "197Au", "quadrupole_coupling_size_MHz": 114, "highest_NQR_line_MHz": 57.2}, "Zn1": {"Vzz_1e21_V_per_m2": 1.22, "asymmetry": 0.0, "isotope": "67Zn", "quadrupole_coupling_size_MHz": 3.61, "highest_NQR_line_MHz": 1.08}, "Zn2": {"Vzz_1e21_V_per_m2": 1.1, "asymmetry": 0.0, "isotope": "67Zn", "quadrupole_coupling_size_MHz": 3.26, "highest_NQR_line_MHz": 0.977}, "Zn3": {"Vzz_1e21_V_per_m2": 1.47, "asymmetry": 0.27, "isotope": "67Zn", "quadrupole_coupling_size_MHz": 4.32, "highest_NQR_line_MHz": 1.28}}}, "ground_state": {"method": "r²SCAN", "program": "dft", "energy_above_hull_meV_per_atom": 63, "magnetic_order": "none"}, "notes_on_the_results": {"notes": ["At Au, a coarser mesh of k-points changes the gradient by 6%.", "By Löwdin's projections in the DFT code, Au's d orbitals hold 9.72 electrons, and dxy + dx²−y² − (dxz + dyz)/2 − dz² is +0.01, with z along the axis of Vzz. These counts move charge from anions to cations, so they compare only between sites with like neighbours, and to about 0.03 electron. A positive imbalance makes Vzz more positive, but uneven p orbitals, which aren't counted, often outweigh it.", "The gradient at Au is less sure than the known error says. Those of linear gold(I) were 11 to 38% too small, and those of square-planar gold(III) up to 1.9 mm/s off, most of all where the measured one is near zero.", "At La, Ag1, Ag2, Zn1, Zn2 and Zn3, a coarser mesh of k-points may change the gradient by up to a quarter, or by 0.04 × 10²¹ V/m² where it is small.", "Where the asymmetry is near 1, Vzz's sign and axis say little.", "The remaining notes are on the crystal's structure and ground state.", "The crystal's relaxation moved far from the starting structure."]}, "run_times": {"this_property": ["r²SCAN single point with electric field gradients (10 atoms, 1,960 k-points): 3.3 min on 4 vCPUs (Intel Xeon).", "r²SCAN single point with electric field gradients on a coarser k-mesh as a check (10 atoms, 968 k-points): 57 s on 4 vCPUs (Intel Xeon).", "r²SCAN single point (10 atoms, 432 k-points): 41 s on 4 vCPUs (AMD EPYC).", "Together these used 20 vCPU-minutes."]}}